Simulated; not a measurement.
{"formula": "Ba2Zn3In", "space_group": "Fmmm", "property": "optical response and colour of a metal", "method": {"name": "r²SCAN", "program": "dft", "known_error": "In our tests on 21 metals, its reflectance near 633 nm missed the measured one by 4 percentage points in the median, but by 19 to 28 in copper, TiN and AuAl₂, and in an earlier test by 38 in VN."}, "notes": ["The spectrum is that of independent particles, without local fields or spin–orbit coupling. The free electrons' damping isn't calculated, but taken as 0.1 eV. The transitions between bands are smeared by 0.1 eV, and their lifetimes, which would smooth peaks and dips, are left out.", "A reflectance is a flat surface's at normal incidence, and the colour is that of its mirror reflection in daylight. They and ε are means over polarisations. The film is free-standing and has that mean ε, and the sunlight is AM1.5G. The sphere is far smaller than the wavelength, and a value for a range is a mean over photon energy. The dip is the lowest clear local minimum from 390 to 750 nm, and its place is only rough.", "The lowest plasmon is taken as the first energy at which ε₁ rises through zero with an ε₂ under 2, or under 5 if that zero is sharp. The strongest peak of energy loss can lie far higher. Over 8 eV ε₁ often grazes zero, so the plasmon can be many eV wide, and another zero could have counted. Its energy hasn't been tested against measurement."], "caution": "The crystal's structure or ground state is in some doubt; see the notes after the results.", "structure": {"cell": {"a": 9.399, "b": 9.414, "c": 16.498}, "sites": [["Ba", "8f", 0.25, 0.25, 0.25], ["Ba", "8g", 0.2349, 0, 0], ["Zn", "8i", 0, 0, 0.1648], ["Zn", "16m", 0, 0.2486, 0.0809], ["In", "8i", 0, 0, 0.337]], "relaxed_in": "r²SCAN", "starting_structure": "a guess, made by putting other elements into a known structure and scaling its cell"}, "values": {"unscreened_plasma_energy_of_free_electrons_eV": 3.3, "least_unscreened_plasma_energy_over_polarisations_eV": 2.62, "polarisation_of_plasmon_and_onset": "along b", "lowest_plasmon_eV": 9.36, "interband_onset_eV": null, "reflectance_percent": {"450 nm": 35, "550 nm": 47, "633 nm": 59, "650 nm": 60}, "permittivity_at_633_nm": {"ε1": -6.7, "ε2": 6.6}, "dip_in_reflectance": {"wavelength_nm": 500, "reflectance_percent": 31}, "interband_ε2": {"0.5 eV": 61, "0.75 eV": 40, "1 eV": 32, "1.25 eV": 23, "1.5 eV": 14, "2 eV": 6.0, "3 eV": 8.0, "5 eV": 4.6}, "plasmonic_quality_−ε1/ε2_at_633_nm": 1.0, "colour_CIELAB": {"L*": 74, "a*": 11, "b*": 15, "C*": 18}, "sunlight_absorbed_by_an_opaque_piece_percent": 40, "daylight_through_a_10_nm_film_percent": 58, "width_of_hyperbolic_range_eV": 0.0, "absorption_of_a_small_sphere_in_water_um2_per_um3": {"400 to 700 nm": 30, "700 to 1350 nm": 8.1}, "mean_interband_ε2_from_800_to_2500_nm": 32}, "ground_state": {"method": "r²SCAN", "program": "dft", "energy_above_hull_meV_per_atom": 72, "magnetic_order": "none"}, "notes_on_the_results": {"notes": ["The free electrons' plasma energy is 3.30 eV (2.6 along a, 3.7 along b and 3.5 along c). The plasmon is given for light polarised along b, where the crystal conducts best. That polarisation's ε₁ first rises through zero at 2.55 eV, but with an ε₂ of 5.9 that is too damped to count as a plasmon. The lowest zero that is sharp, or has little loss, is the plasmon at 9.36 eV. By axis, the lowest plasmons are: none under 8 eV (a zero at 2.12 eV is too damped) along a, none under 8 eV (a zero at 2.55 eV is too damped) along b and 2.39 eV along c.", "Up to 8 eV, the mean ε₂ of the transitions between bands has local peaks of 7.9 at 3.0 eV and 5.8 at 5.3 eV. For light polarised along b, the ε₂ of the transitions between bands is already over 1 at 0.3 eV, the lowest energy that is looked at, so no onset is given. A clear window, in which it stays under 1 just above the plasmon, is looked for only where the plasmon lies under 5 eV.", "At 633 nm, by axis, ε is −0.77 + 5.2i along a, −11 + 7.4i along b and −8.6 + 7.2i along c. Depending on the polarisation, it reflects 35% along a, 74% along b and 68% along c, a contrast of 39 points.", "Between 0.5 and 5 eV, a small sphere of it in water absorbs with its most prominent peak at 2.29 eV, where its cross-section for each volume is 46 μm² per μm³ and ε is −4.4 + 4.1i for the polarisation that absorbs most. By 5 eV that cross-section has risen further, to 90. The sphere's plasmon needs ε₁ near −3.5 and a small ε₂.", "From 2.73 eV to 5.32 eV, ε₁ is negative for one polarisation and positive for another, and that is the widest of several such stretches. But to count as hyperbolic it has to be larger in size than ε₂ in both, and no such range is 0.05 eV wide. Within that stretch it comes nearest at 5.10 eV, where ε is 3.7 + 6.8i along a, −1.8 + 3.8i along b and −2.2 + 4.0i along c.", "The remaining notes are on the crystal's structure and ground state.", "The crystal's relaxation moved far from the starting structure.", "Another structure of this formula, one from Alexandria in space group Cm, lies 9 meV per atom below the crystal."]}, "run_times": {"this_property": ["r²SCAN single point with independent-particle optics (12 atoms, 192 k-points, 48-point k-mesh for the optics, 189 bands, k·p interpolation between the k-points): 2.8 min on 4 vCPUs (Intel Xeon)."]}}